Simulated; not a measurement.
{"formula": "TiO2", "space_group": "P2_1/c", "property": "phonon spectrum", "method": {"name": "harmonic phonons by finite displacements in r²SCAN", "program": "The DFT code for the forces and phonopy 4.13 for the interpolation, with our own scripts for the force constants and sums", "known_error": "In our tests of r²SCAN on insulators without moments, the highest optical frequency at Γ, without any longitudinal shift, was typically 1.3% from the measured one (91 crystals) and the entropy at 298 K 1.2% (62), with nine in ten within about 6 and 4%, but one soft polar mode was 30% too low."}, "notes": ["The force constants are from frozen waves at 10 distinct wavevectors, on a superlattice that is at least 12 Å across.", "The LO–TO splitting is from Born charges and ε∞ found by perturbation theory with r²SCAN.", "The optical frequencies at Γ are without the shift of the longitudinal modes.", "The sums over the modes are given whether or not the crystal survives to each temperature, and leave out anharmonicity and thermal expansion.", "An instability between the calculated wavevectors could be missed, as could a weak one to a uniform strain.", "The Debye temperature is that of a Debye spectrum with the same mean frequency, and can lie far from the usual one, which rests on the sound waves.", "The dispersion's lines are in the reciprocal axes of the conventional cell, and run from Γ up to the wave that doubles the primitive cell. A point with * is interpolated, which is least sure for the lowest branches, and can make a real mode imaginary. At ζ = 0 the longitudinal modes have their shift for that direction.", "Wavevectors q are in the reciprocal axes of the conventional cell.", "The remaining notes are on the crystal's structure and ground state.", "The gap in r²SCAN is typically 20 to 30% too narrow, by our tests."], "values": {"has_imaginary_modes": false, "highest_frequency_cm-1": 847, "optical_frequencies_at_gamma_cm-1": [133, 184, 219, 220, 225, 239, 288, 293, 298, 299, 310, 334, 343, 368, 385, 392, 398, 425, 440, 480, 498, 503, 520, 527, 528, 586, 588, 597, 645, 661, 680, 742, 795], "highest_longitudinal_frequency_at_gamma_cm-1": 847, "frequencies_at_zone_boundary_cm-1": {"q = (0, 0, 1/2)": [108, 108, 154, 154, 216, 216, 247, 247, 293, 293, 315, 315, 326, 326, 359, 359, 397, 397, 402, 402, 458, 458, 468, 468, 490, 490, 518, 518, 605, 605, 661, 661, 686, 686, 771, 771], "q = (0, 1/2, 0)": [118, 118, 159, 159, 236, 236, 259, 259, 282, 282, 294, 294, 337, 337, 362, 362, 374, 374, 384, 384, 429, 429, 476, 476, 503, 503, 548, 548, 587, 587, 605, 605, 740, 740, 807, 807], "q = (1/2, 0, 0)": [139, 146, 158, 162, 176, 198, 222, 233, 233, 281, 304, 314, 321, 330, 345, 353, 356, 368, 382, 433, 435, 445, 457, 474, 492, 523, 553, 580, 591, 595, 608, 637, 689, 696, 805, 835], "q = (1/2, 1/2, 0)": [153, 153, 177, 177, 198, 198, 228, 228, 300, 300, 320, 320, 332, 332, 353, 353, 376, 376, 417, 417, 432, 432, 487, 487, 502, 502, 557, 557, 581, 581, 583, 583, 736, 736, 766, 766], "q = (1/2, 1/2, 1/2)": [159, 159, 196, 196, 199, 199, 254, 254, 288, 288, 301, 301, 329, 329, 378, 378, 414, 414, 429, 429, 457, 457, 482, 482, 499, 499, 551, 551, 574, 574, 576, 576, 718, 718, 755, 755], "q = (1/2, 0, 1/2)": [161, 161, 187, 187, 230, 230, 244, 244, 290, 290, 300, 300, 330, 330, 385, 385, 388, 388, 405, 405, 425, 425, 482, 482, 490, 490, 547, 547, 582, 582, 599, 599, 687, 687, 814, 814], "q = (0, 1/2, 1/2)": [183, 183, 210, 210, 214, 214, 261, 261, 284, 284, 285, 285, 346, 346, 350, 350, 400, 400, 403, 403, 464, 464, 464, 464, 516, 516, 524, 524, 576, 576, 590, 590, 721, 721, 788, 788]}, "dispersion_cm-1": {"(ζ, 0, 0)": {"ζ = 0": [0, 0, 0, 133, 184, 219, 225, 228, 239, 288, 294, 298, 299, 310, 334, 368, 385, 390, 398, 425, 440, 449, 480, 503, 520, 527, 528, 586, 588, 597, 645, 661, 676, 680, 795, 835], "ζ = 1/4*": [68, 89, 139, 163, 186, 202, 216, 227, 249, 262, 288, 294, 323, 336, 350, 351, 370, 379, 385, 428, 444, 448, 467, 489, 505, 523, 543, 578, 594, 596, 616, 660, 685, 685, 800, 835], "ζ = 1/2": [139, 146, 158, 162, 176, 198, 222, 233, 233, 281, 304, 314, 321, 330, 345, 353, 356, 368, 382, 433, 435, 445, 457, 474, 492, 523, 553, 580, 591, 595, 608, 637, 689, 696, 805, 835]}, "(0, ζ, 0)": {"ζ = 0": [0, 0, 0, 133, 184, 219, 220, 225, 239, 290, 293, 298, 310, 315, 334, 343, 368, 388, 392, 398, 440, 480, 498, 503, 513, 527, 528, 586, 587, 588, 645, 661, 680, 742, 795, 813], "ζ = 1/4*": [61, 88, 140, 151, 201, 207, 229, 254, 268, 294, 294, 299, 317, 332, 334, 345, 363, 383, 386, 410, 429, 457, 481, 489, 503, 523, 548, 569, 585, 589, 617, 630, 717, 744, 802, 809], "ζ = 1/2": [118, 118, 159, 159, 236, 236, 259, 259, 282, 282, 294, 294, 337, 337, 362, 362, 374, 374, 384, 384, 429, 429, 476, 476, 503, 503, 548, 548, 587, 587, 605, 605, 740, 740, 807, 807]}, "(0, 0, ζ)": {"ζ = 0": [0, 0, 0, 133, 184, 219, 221, 225, 239, 288, 293, 298, 299, 310, 334, 345, 368, 385, 398, 425, 440, 480, 491, 503, 519, 520, 528, 586, 588, 597, 645, 661, 680, 704, 753, 795], "ζ = 1/4*": [55, 76, 135, 174, 176, 206, 225, 231, 279, 279, 287, 327, 333, 342, 344, 352, 363, 378, 400, 416, 429, 449, 488, 500, 506, 516, 519, 559, 595, 602, 650, 670, 673, 699, 758, 788], "ζ = 1/2": [108, 108, 154, 154, 216, 216, 247, 247, 293, 293, 315, 315, 326, 326, 359, 359, 397, 397, 402, 402, 458, 458, 468, 468, 490, 490, 518, 518, 605, 605, 661, 661, 686, 686, 771, 771]}}, "density_of_states": {"bin_width_cm-1": 50, "percent_of_modes": [0, 1, 3, 8, 9, 8, 11, 11, 9, 9, 7, 10, 4, 2, 4, 4, 2]}, "mean_frequency_cm-1": 416, "mean_frequency_by_element_cm-1": {"Ti": 316, "O": 467}, "debye_temperature_of_the_mean_frequency_K": 799, "widest_gap_cm-1": 0, "zero_point_energy_meV_per_atom": 77.5, "vibrational_free_energy_meV_per_atom": {"50 K": 77, "100 K": 77, "200 K": 72, "298 K": 60, "600 K": -9, "1000 K": -155}, "vibrational_entropy_J_per_K_mol_atoms": {"50 K": 0.3, "100 K": 2.1, "200 K": 8.2, "298 K": 14.4, "600 K": 28.8, "1000 K": 40.8}, "isochoric_heat_capacity_J_per_K_mol_atoms": {"50 K": 1.0, "100 K": 4.9, "200 K": 13.1, "298 K": 17.8, "600 K": 22.7, "1000 K": 24.1}, "isochoric_specific_heat_at_298_K_J_per_g_K": 0.668, "mean_on_site_force_constant_N_per_m": {"Ti": 339, "O": 234}, "rms_displacement_along_one_axis_at_298_K_Å": {"Ti": 0.058, "O": 0.07}, "rms_displacement_along_one_axis_at_0_K_Å": {"Ti": 0.037, "O": 0.052}, "rms_displacement_by_axis_at_298_K_Å": {"Ti": {"a": 0.06, "b": 0.056, "c": 0.057}, "O": {"a": 0.068, "b": 0.072, "c": 0.071}}}, "measured": ["Measured on TiO2 (rutile, P42/mnm): Debye temperature 726 K (derived from elastic constants).", "Measured on TiO2 (phase not stated): Debye temperature 760 K (calorimetric, low-temperature limit).", "Measured on TiO2 (rutile, P42/mnm): Debye temperature 778 K (295 K, calorimetric, specific heat).", "Measured on TiO2 (phase not stated): heat capacity 55.27 J/(mol K).", "Measured on TiO2 (rutile, P42/mnm): heat capacity 18.35 J/(K·mol of atoms) (298 K).", "Measured on TiO2 (rutile, P42/mnm): heat capacity 55.08 J/(mol K) (298.15 K).", "Measured on TiO2 (rutile, P42/mnm): highest zone-centre phonon 826 cm⁻¹ (Raman-active B2g mode).", "Measured on TiO2 (rutile, P42/mnm): highest zone-centre phonon 826 cm⁻¹ (single crystal, B2g mode).", "Measured on TiO2 (phase not stated): standard entropy 51 J/(mol K) (298 K).", "Measured on TiO2 (rutile, P42/mnm): standard entropy 50.6 J/(mol K) (298 K).", "Measured on TiO2 (rutile, P42/mnm): standard entropy 12.01 cal/(mol K) (298 K)."], "structure": {"cell": {"a": 4.804, "b": 4.866, "c": 5.04, "beta": 99.87}, "sites": [["Ti", "4e", 0.223, 0.0545, 0.2855], ["O", "4e", 0.0537, 0.742, 0.5366], ["O", "4e", 0.4365, 0.1777, 0.6477]], "relaxed_in": "r²SCAN", "starting_structure": "a calculated one from the Materials Project"}, "ground_state": {"method": "r²SCAN", "program": "dft", "energy_above_hull_meV_per_atom": 41, "magnetic_order": "none"}, "notes_on_the_results": {"notes": ["The zone's boundary is listed only where a wave doubles the cell. The softest mode there has 72% of its kinetic energy on Ti and 28% on O. Ti moves furthest.", "The spectrum has no gap wider than 6 cm⁻¹.", "The remaining notes are on the crystal's structure and ground state.", "The crystal lies 41 meV per atom above another structure of this formula, a measured one (COD 7206075) in space group I4_1/amd.", "Another structure of this formula, a measured one (COD 9001681) in space group P4_2/mnm, lies 27 meV per atom below the crystal."]}, "run_times": {"this_property": ["r²SCAN single point, 19 runs (12 atoms, 192 k-points): 13 to 25 s each on 4 vCPUs (AMD EPYC), summing to 7.3 min.", "r²SCAN single point, 99 runs: from 10 s (24 atoms, 96 k-points) to 42 s (48 atoms, 48 k-points) on 16 vCPUs (AMD EPYC), summing to 32 min.", "r²SCAN DFPT permittivity and Born charges with their ground state (12 atoms, 126 k-points, further k-points of its own for the field's response): 10 s on 16 vCPUs (AMD EPYC).", "phonopy, phonon spectrum and thermal properties from given force constants (12 atoms): 4 s on 4 vCPUs (AMD EPYC).", "phonopy, phonon density of states from given force constants (12 atoms): 2 s on 4 vCPUs (AMD EPYC).", "phonopy, phonon dispersion from given force constants (12 atoms): 2 s on 4 vCPUs (AMD EPYC).", "Together these used 9.0 vCPU-hours."]}}